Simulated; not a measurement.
{"formula": "Al4C3", "space_group": "R-3m", "property": "point defect", "of": {"defect": "Be on Al's site", "site": ["Al", "6c", 0, 0, 0.2935]}, "method": {"name": "r²SCAN supercell at one k-point, searched from several starting structures in PBEsol, corrected for its size, and set against HSE06's band edges", "program": "VASP 6.6.1, with our DFT code for the band edges and the permittivity, and pydefect 0.10.1 for the correction", "known_error": "Twenty-four acceptors' levels were 0.26 eV from measured ones on average, and mostly too deep; formation energies were 0.5 eV off for Schottky and Frenkel pairs, nearly all in halides, and a like calculation of neutral oxygen vacancies was 0.8 eV off."}, "notes": ["Aligned by the mean electrostatic potential, HSE06's valence-band top lies 0.50 eV below r²SCAN's, and its conduction-band bottom 0.04 eV below r²SCAN's, whose gap is 1.70 eV with the supercell's settings. Unless it is said below, a deep level stays put while those edges move, so its depth changes by that edge's shift.", "Only the nearest neighbours are listed, so longer bonds may be left out.", "The remaining notes are on the crystal's structure and ground state.", "The gap in r²SCAN is typically 20 to 30% too narrow, by our tests."], "values": {"host_band_gap_eV": 2.16, "stable_charges": [0, -1], "transition_levels": [{"charges": "0/-1", "above_valence_band_eV": 0.09, "below_conduction_band_eV": 2.07, "kind": "shallow acceptor"}], "formation_energy_with_fermi_level_at_valence_band_top_eV": {"0": 2.01, "-1": 2.1}, "formation_energy_with_fermi_level_in_mid_gap_eV": 1.02, "growth_for_these_energies": {"favours_the_defect": "most", "chemical_potentials_from_elements_at_0_K_eV": {"Be": -0.43, "Al": -0.39}, "in_equilibrium_with": ["elemental C", "solid Be₂C from the Materials Project"]}}, "structure": {"cell": {"a": 3.337, "c": 24.948}, "sites": [["Al", "6c", 0, 0, 0.1301], ["Al", "6c", 0, 0, 0.2935], ["C", "3a", 0, 0, 0], ["C", "6c", 0, 0, 0.2168]], "relaxed_in": "r²SCAN", "starting_structure": "a measured one from the Crystallography Open Database"}, "ground_state": {"method": "r²SCAN", "program": "our DFT code", "energy_above_hull_meV_per_atom": 0, "magnetic_order": "none"}, "notes_on_the_results": {"notes": ["Charges from +1 to −1 were calculated, in a supercell of 63 atoms whose images lie 9.8 Å apart. There, at one k-point, VASP relaxed seven defect structures with PBEsol, and then, with r²SCAN, the best at each charge that the defect held. A relaxation stops, often at its first step in the second functional, once it is predicted to gain under 4 meV more in the first or 8 meV in the second, and that gain is counted. One that runs out of steps may have up to 50 meV left. The size correction (after Kumagai and Oba) uses a static permittivity of 15.3 to 17.1 by axis. Of two sites it is on the one that is lowest at a charge of −1, by 0.44 eV in PBEsol. Its other charges were started only there, and on another site its levels may differ.", "The level (0/−1) is shallow: no deeper state of its hole was found by a search that began in PBEsol, and a hydrogen-like model with a calculated band mass of 1.7 free-electron masses binds it by roughly 0.092 eV.", "At a charge of −1, it has 4 C at 1.76 to 2.25 Å, where Al had 4 C at 1.91 to 2.17 Å.", "With the Fermi level less than 0.05 eV below the conduction-band bottom its energy is below zero, so it would form until it had pushed the Fermi level back."]}, "run_times": {"this_property": ["Our DFT code, r²SCAN single point (7 atoms, 121 k-points): 3 s on 4 vCPUs (AMD EPYC).", "Our DFT code, HSE06 single point with band energies (7 atoms, 121 k-points, bands at 3 k-points): 17 s on 16 vCPUs (AMD EPYC).", "Our DFT code, r²SCAN single point with band energies (7 atoms, 432 k-points, bands at 4 k-points): 2 s on 4 vCPUs (AMD EPYC).", "Our DFT code, r²SCAN DFPT Γ-point phonons, permittivity and Born charges with their ground state (7 atoms, 256 k-points, 256-point k-mesh for the field's response in a reduced basis): 94 s on 16 vCPUs (Intel Xeon).", "pydefect, finite-size charge corrections, 7 runs: 2 to 3 s each on 4 vCPUs, summing to 15 s.", "Its runs, timed or not, include those on the perfect crystal, and any on an element, but not those behind its hull of competing phases."]}}